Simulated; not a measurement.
{"formula": "AgGaSiSe4", "space_group": "I-4", "property": "relaxed structure and formation energy", "method": {"name": "r²SCAN+rVV10", "program": "dft", "known_error": "On compounds with a large volume per atom in our tests, it missed measured formation enthalpies by 0.06 eV per atom and volumes by 1.7% on average. Its competing phases and elements may have used one too. Put on one zero, their energies agreed within 0.13 meV per atom in nine of ten, but about one magnetic run in fifty ended in another state."}, "notes": ["A learned potential took the relaxation's first steps, and DFT finished it. No distortion of lower symmetry was looked for, except any that an order of spins or orbitals brings, so the crystal may be unstable against one.", "The hull is built from a list of measured and predicted phases of these elements, in the same method. Most of those were relaxed by a learned potential and then loosely by DFT, which in a few left the potential's cell as it was.", "In our tests the cohesive energies of 22 transition metals missed by 0.4 eV per atom on average, and a compound carries its elements' errors in proportion.", "r²SCAN+rVV10 puts Cu's and Ag's filled d levels too high, so such a compound's gap is typically 0.6 to 1.1 eV too narrow, and can close."], "values": {"formation_energy_eV_per_atom": -0.518, "energy_above_hull_meV_per_atom": 0, "cohesive_energy_eV_per_atom": 3.64, "band_gap_eV": 2.04, "gap_is_direct": false, "least_direct_gap_eV": 2.31, "density_g_per_cm3": 5.11, "volume_Å3_per_atom": 24.2, "magnetic_order": "none", "dimensions_of_bonding": 3, "is_polar": false, "nearest_neighbours_Å": {"Si–Se": 2.29, "Ga–Se": 2.43, "Ag–Se": 2.63}, "neighbours": {"Ag": "4 Se at 2.63 Å [AgSe₄ tetrahedron, angles 106 to 117°]", "Ga": "4 Se at 2.43 Å [GaSe₄ tetrahedron, angles 104 to 122°]", "Si": "4 Se at 2.29 Å [SiSe₄ tetrahedron]", "Se": "1 Si at 2.29 Å, 1 Ga at 2.43 Å and 1 Ag at 2.63 Å"}, "shortest_distances_of_other_pairs_Å": {"Ag–Ga": 3.85, "Ga–Si": 3.85}, "lowest_mixture_of_other_formulas": [{"formula": "Ag3Ga3SiSe8", "space_group": "P-4", "share_of_atoms": 0.714, "formation_energy_eV_per_atom": -0.513, "structure_is_by_analogy": true}, {"formula": "SiSe2", "space_group": "P2_1/c", "share_of_atoms": 0.286, "formation_energy_eV_per_atom": -0.504, "structure_is_by_analogy": true}], "energy_above_that_mixture_meV_per_atom": -8}, "measured": ["Measured on AgGaSiSe4 (orthorhombic): band gap 2.42 eV (100 K).", "Measured on AgGaSiSe4 (orthorhombic): band gap 2.33 eV (300 K).", "Measured on AgGaSiSe4 (orthorhombic): density 5.003 g/cm³ (180 K, calculated from X-ray cell)."], "structure": {"cell": {"a": 5.749, "c": 10.253}, "sites": [["Ag", "2a", 0, 0, 0], ["Ga", "2c", 0, 0.5, 0.25], ["Si", "2b", 0, 0, 0.5], ["Se", "8g", 0.2146, 0.2336, 0.6346]], "relaxed_in": "r²SCAN+rVV10", "before_relaxation": {"source": "a guess, made by putting other elements into a structure that a learned potential had relaxed, and scaling its cell", "space_group": "I-4", "cell": {"a": 5.856, "c": 10.616}, "sites": [["Ag", "2a", 0, 0, 0], ["Ga", "2c", 0, 0.5, 0.25], ["Si", "2b", 0, 0, 0.5], ["Se", "8g", 0.2245, 0.2385, 0.6367]]}}, "notes_on_the_results": {"notes": ["Through its 4 Se, Ag shares corners with 4 Ga and 4 Si. Through its 4 Se, Ga shares corners with 4 Ag and 4 Si. Through its 4 Se, Si shares corners with 4 Ag and 4 Ga.", "The formation energy is relative to fcc Ag, α-Ga, diamond Si and trigonal Se.", "The SiSe₂ in the mixture lies 15 meV per atom below a measured form, which is in space group Ibam (COD 2107125).", "Another structure of this formula, one from Alexandria in space group I-4 too, lies 5 meV per atom above the crystal, which counts as a tie, and its volume is about 2% larger.", "The relaxed crystal is itself among the listed phases, one from our own calculations.", "No moments survive from a start with parallel spins.", "The band gap is indirect, from a point near k = (0.05, 0.63, 0) to Γ. The least direct gap lies at Γ. Here k is in the reciprocal axes of the conventional cell."]}, "run_times": {"relaxation_and_ground_state": ["The learned potential PET-MAD, first guess at the structure, which DFT may not use (7 atoms): 16 s on 4 vCPUs (Intel Xeon).", "r²SCAN+rVV10 single point, 2 runs (7 atoms): 12 s (4×4×4 k-mesh, spin-polarised) and 14 s (245 k-points) on 4 vCPUs (AMD EPYC).", "r²SCAN+rVV10 relaxation (7 atoms, 4×4×4 k-mesh, 6 steps): 14 s on 4 vCPUs (AMD EPYC).", "r²SCAN+rVV10 single point with band energies, 2 runs (7 atoms, 4×4×4 k-mesh): 8 s (bands at 13 k-points) and 18 s (bands at 63 k-points) on 4 vCPUs (AMD EPYC).", "Together these used 5.5 vCPU-minutes."]}}